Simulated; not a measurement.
{"formula": "Ba2Mg6Al3", "space_group": "P-62m", "property": "orbital make-up of the electronic states", "method": {"name": "r²SCAN, with Löwdin's projections of the states", "program": "our DFT code", "known_error": "In our tests on 61 crystals, our DFT code and VASP agreed within 0.05 eV on a centre and 1 point on a share nine times in ten, but another choice of orbitals often changes a share by 10 to 60% of itself, and typically moves a centre by 0.1 eV, or by 0.3 for an early metal's d and 0.7 for a metal's p."}, "notes": ["Our DFT code projects the states on free atoms' orbitals, made orthogonal by Löwdin's method, and our own script averages over energy, so counts and shares are approximate.", "A shell's centre is the mean energy of the middle 80% of its filled states, over all its element's atoms, and its marks are the means around their 10% and 90% points. Its count includes its share of the bonds, so a formally empty shell has one too.", "Energies are from the Fermi level, and states are counted down to −17 eV. A shell may have gaps between its marks, so its centre is a mean and needn't be a level. Weight in a distant band can pull a mark far out, and the centre too.", "Densities of states are of both spins, and are converged to about 5%, except beside narrow peaks and in dips. Those at the Fermi level are averaged over about 0.1 eV, so beside a steep edge they take in its tail.", "The rest of the states lies in shells that aren't named, such as most elements' outer s, or in no orbital, as between the atoms. Most metals' empty p shells aren't projected on, so their neighbours' counts and shares take in part of that weight.", "The empty d shell of Ba is projected on for the shares, and not for the counts.", "The d shell of Ba is wide enough to take in part of the neighbours' states, so its weight at the Fermi level can be too high.", "These states are calculated without spin–orbit coupling, which would split Ba 5p."], "values": {"filled_shells": {"Ba 5p": {"electrons_per_atom": 6.0, "centre_eV": -13.64, "lower_mark_eV": -13.7, "upper_mark_eV": -13.6}, "Al 3p": {"electrons_per_atom": 3.5, "centre_eV": -1.29, "lower_mark_eV": -3.3, "upper_mark_eV": -0.2}}, "states_at_the_fermi_level_per_eV_per_atom": 0.67, "mean_states_per_eV_per_atom_in_ranges_from_the_fermi_level": {"−1.5 to 0 eV": 0.61, "−0.3 to 0 eV": 0.68, "0 to 0.3 eV": 0.57, "0 to 1.5 eV": 0.37}, "shares_at_the_fermi_level_percent": {"Al 3p": 50, "Ba 5d": 23, "the rest": 26}, "states_at_the_fermi_level_per_eV_per_atom_of_its_element": {"Ba 5d": 0.86, "Al 3p": 1.24}}, "structure": {"cell": {"a": 8.775, "c": 4.778}, "sites": [["Ba", "2c", "1/3", "2/3", 0], ["Mg", "3f", 0.2015, 0, 0], ["Mg", "3g", 0.715, 0, 0.5], ["Al", "3g", 0.3708, 0, 0.5]], "relaxed_in": "r²SCAN", "starting_structure": "a calculated one from the Alexandria database"}, "ground_state": {"method": "r²SCAN", "program": "our DFT code", "energy_above_hull_meV_per_atom": 99, "magnetic_order": "none"}, "notes_on_the_results": {"notes": ["Within 1.5 eV of the Fermi level the density of states, per eV and atom and averaged over about 0.1 eV, is highest (0.93) at −0.50 eV. It stays above half of that from −0.93 to +0.28 eV. Within 1.5 eV of the Fermi level it is lowest (0.23) at +1.40 eV."]}, "run_times": {"this_property": ["Our DFT code, r²SCAN single point with density of states, 2 runs (11 atoms, 200 k-points, 1,134-point k-mesh for the density of states): 26 to 36 s each on 16 vCPUs.", "Of these, the runs added for the analysis of the shells (methods run: r²SCAN) used 6.9 vCPU-minutes.", "Of these, the runs added for the analysis of the Fermi level (methods run: r²SCAN) used 9.6 vCPU-minutes.", "A calculation may also rest on runs that weren't added for it."]}}